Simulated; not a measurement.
{"formula": "La2PbAt2", "space_group": "P-3m1", "property": "band gap", "method": {"name": "HSE06, without phonons or spin–orbit coupling, but for the values that name the coupling", "program": "dft", "known_error": "In our tests on ten halides of Tl or Pb, HSE06 without spin–orbit coupling missed the measured gap by 0.3 eV on average, either way."}, "notes": ["The change that spin–orbit coupling makes to the gap is from HSE06 made self-consistent with it.", "In our tests on five halides of Tl or Pb, HSE06's gap with the coupling was 0.4 to 1.0 eV narrower than the measured one.", "The remaining notes are on the crystal's structure and ground state.", "Nearly all the compounds of At from which the hull is built are copies of like elements' compounds, so a missing competing phase is likelier than usual.", "Spin–orbit coupling, left out unless a result names it, is strong in At. In our r²SCAN tests it raised four astatides' formation energies by 0.2 eV per At atom, lowered KAtF₄'s by as much, and narrowed the astatides' gaps by up to 0.9 eV."], "caution": "Some of these results are doubtful; see the notes after them.", "values": {"band_gap_eV": 0.45, "gap_type": "indirect", "valence_top_at": "Γ", "conduction_bottom_at": "M", "least_direct_gap_eV": 0.7, "least_direct_gap_at": "M", "band_gap_with_spin_orbit_eV": 0.0}, "structure": {"cell": {"a": 4.664, "c": 11.174}, "sites": [["La", "2d", "1/3", "2/3", 0.1609], ["Pb", "1a", 0, 0, 0], ["At", "2d", "1/3", "2/3", 0.6525]], "relaxed_in": "r²SCAN+rVV10", "starting_structure": "a guess, made by putting other elements into another crystal's structure, with its cell estimated from like compounds, by learned potentials and a fit to DFT's volumes"}, "ground_state": {"method": "r²SCAN+rVV10", "program": "dft", "energy_above_hull_meV_per_atom": 0, "band_gap_eV": 0.4, "band_gap_with_spin_orbit_eV": 0.0, "magnetic_order": "none"}, "notes_on_the_results": {"notes": ["With the coupling, any gap is under 0.05 eV.", "The remaining notes are on the crystal's structure and ground state.", "Spin–orbit coupling takes the ground state's density of states at the Fermi level from 0.00 to 0.03 per eV per atom."]}, "run_times": {"this_property": ["HSE06 single point (5 atoms, 72 k-points): 22 s on 16 vCPUs (AMD EPYC).", "HSE06+SOC single point (5 atoms, 72 k-points): 6.5 min on 16 vCPUs (Intel Xeon).", "Together these used 1.8 vCPU-hours."]}}